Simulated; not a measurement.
{"formula": "Tb3WO6(BO3)", "space_group": "P6_3", "property": "point defect", "of": {"defect": "Zr on Tb's site"}, "method": {"name": "HSE06 supercell at one k-point, with the atoms held where r²SCAN left them after a search in PBEsol, and corrected for its size", "program": "VASP 6.6.1, with our DFT code for the band gap and the permittivities, and pydefect 0.10.1 for the correction"}, "notes": ["Charges from +1 to −1 were calculated, in a supercell of 84 atoms whose images lie 10.0 Å apart. There, at one mean-value k-point, away from Γ, VASP relaxed eleven defect structures with PBEsol, and then, with r²SCAN, the best at each charge that the defect held. A relaxation stops, often at its first step in the second functional, once it is predicted to gain under 4 meV more in the first or 8 meV in the second, and that gain is counted. One that runs out of steps may have up to 50 meV left. The size correction (after Kumagai and Oba) uses a static permittivity of 14.2 to 15.8 by axis.", "Only the nearest neighbours are listed, so longer bonds may be left out.", "In such a compound of W, HSE06's gap may be too wide as well as too narrow, and the levels' depths err with it.", "The remaining notes are on the crystal's structure and ground state.", "Tb is calculated as trivalent, with its 4f electrons held in the core, so their moment and levels are left out. Its PAW file is pslibrary's, regenerated with an added f projector that was set by agreement with VASP.", "Tb's filled 4f level can really lie above the anions' bands, and narrow the gap greatly.", "The gap in r²SCAN is usually too narrow, unless a real 4f level lies inside it.", "The ground state's values with spin–orbit coupling are our DFT code's without it, plus the changes that VASP finds in r²SCAN, since our DFT code can't add it with our PAW files that hold 4f electrons in the core."], "caution": "Some of these results are doubtful; see the notes after them.", "values": {"host_band_gap_eV": 4.86, "stable_charges": [1, 0], "further_charges_may_be_stable": true, "transition_levels": [{"charges": "+1/0", "above_valence_band_eV": 4.18, "below_conduction_band_eV": 0.68}]}, "structure": {"cell": {"a": 8.478, "c": 5.363}, "sites": [["Tb", "6c", 0.0833, 0.358, 0], ["W", "2b", "1/3", "2/3", 0.458], ["B", "2a", 0, 0, 0.3368], ["O", "6c", 0.0523, 0.181, 0.3462], ["O", "6c", 0.1337, 0.619, 0.2245], ["O", "6c", 0.1977, 0.7315, 0.6653]], "relaxed_in": "r²SCAN", "starting_structure": "a calculated one from the Materials Project"}, "ground_state": {"method": "r²SCAN", "program": "our DFT code", "energy_above_hull_meV_per_atom": 3, "magnetic_order_without_4f_moments": "none"}, "notes_on_the_results": {"notes": ["VASP then ran HSE06 on two of the defect's structures and on the perfect cell, with the atoms held. Those are the states that were stable in r²SCAN or might become so, with any other spin that lay lowest in PBEsol but that neither of the two could hold, and the hybrid hasn't tested any other charge. The valence-band top is the perfect cell's highest level, moved by r²SCAN's step from its k-point to the true top, and the gap of 4.9 eV is HSE06's by our DFT code. These values leave out spin–orbit coupling, which narrows the ground state's gap by 0.06 eV. The 4f electrons of Tb are held in the core, so any band edge, level or trapping that they would bring is left out.", "As the Fermi level rises through the gap, the defect's charge goes from +1 to 0. (+1/0) lies 4.18 eV above the valence-band top and 0.68 eV below the conduction-band bottom. No negative state was found to be stable in the gap (but no starting structure put a second electron into the first one's distortion).", "Counting from the valence-band top, the study from r²SCAN's energies, in the same gap, has (+1/0) at 3.95 eV. That study's energy at a charge of 0 isn't plain r²SCAN's, whose self-interaction tends to spread a carrier. The trapped electron's energy is taken from its orbital, as calculated in the same structure without that carrier.", "At a charge of +1, it has 8 O at 2.11 to 2.66 Å, where Tb had 8 O at 2.26 to 2.60 Å. At a charge of 0, with one unpaired electron and 83% of the atoms' spin on one W, it has 8 O at 2.13 to 2.71 Å, where Tb had 8 O at 2.26 to 2.60 Å.", "With self-interaction taken out, the study in r²SCAN traps an electron 0.91 eV from the conduction-band bottom, at a charge of 0. Methods can differ by half an eV or more on such a carrier, even on one structure.", "Where Zr has a partly filled d or f shell, its levels are less sure, since its structures and spins come from semilocal functionals, and a hybrid too can misplace such a shell. At a charge of −1 the extra electrons spread widely from each of the search's usual starting structures that settled in PBEsol, whose conduction band lies too low. So four distorted starting structures were relaxed again at a k-point where that band lies 0.20 eV higher. The lowest structure that kept those electrons localised was relaxed in r²SCAN at the usual k-point, and kept them there too."], "on_the_method": {"known_error": "Twenty donors' levels were 0.13 eV from measured ones on average, but the eight deeper than 0.1 eV were 0.3 off and the worst 1.2."}}, "run_times": {"this_property": ["Our DFT code, r²SCAN single point (28 atoms, 45 k-points): 21 s on 4 vCPUs (AMD EPYC).", "Our DFT code, HSE06 single point with band energies (28 atoms, 36 k-points, bands at 2 k-points): 3.3 min on 16 vCPUs (Intel Xeon).", "Our DFT code, r²SCAN single point with band energies (28 atoms, 96 k-points, bands at 4 k-points): 22 s on 4 vCPUs (Intel Xeon).", "Our DFT code, r²SCAN DFPT Γ-point phonons, permittivity and Born charges with their ground state (28 atoms, 45 k-points): 39 min on 4 vCPUs (AMD EPYC 9R45).", "pydefect, finite-size charge corrections, 17 runs: 2 to 6 s each on 4 vCPUs, summing to 52 s.", "Its runs, timed or not, include those on the perfect crystal, and the semilocal search for the defect's structures."]}}